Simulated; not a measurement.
{"formula": "K2PdSe10", "space_group": "Pbam", "property": "relaxed structure and ground state", "method": {"name": "r²SCAN+rVV10", "program": "dft", "in_general": "The crystal is relaxed with density functional theory in a plane-wave PAW code, using r²SCAN+rVV10, with spin. That is r²SCAN, a meta-GGA functional, with the nonlocal rVV10 term for dispersion forces. DFT starts from a learned potential's guess (PET-MAD or PET-OMat) where that lies near the starting structure, and from the starting structure too where the guess goes far. A few collinear magnetic orders are tried wherever a moment survives, and the relaxation keeps the starting symmetry unless such an order lowers it. All this is at 0 K, for perfectly ordered crystals, without zero-point energy, spin–orbit coupling or a Hubbard U."}, "structure": {"cell": {"a": 8.32, "b": 16.477, "c": 10.994}, "sites": [["K", "4g", 0.2234, 0.1222, 0], ["K", "4h", 0.2428, 0.387, 0.5], ["Pd", "4e", 0, 0, 0.2513], ["Se", "4g", 0.1443, 0.409, 0], ["Se", "4h", 0.1758, 0.1779, 0.5], ["Se", "8i", 0.0337, 0.8535, 0.2315], ["Se", "8i", 0.1539, 0.6516, 0.3318], ["Se", "8i", 0.2011, 0.3238, 0.1673], ["Se", "8i", 0.2085, 0.5167, 0.2701]], "relaxed_in": "r²SCAN+rVV10", "starting_structure": "a measured one from the Crystallography Open Database", "before_relaxation": {"space_group": "Pbam", "cell": {"a": 8.293, "b": 16.432, "c": 10.987}, "sites": [["K", "4g", 0.2224, 0.1256, 0], ["K", "4h", 0.2329, 0.3881, 0.5], ["Pd", "4e", 0, 0, 0.2515], ["Se", "4g", 0.1464, 0.4106, 0], ["Se", "4h", 0.1729, 0.1763, 0.5], ["Se", "8i", 0.0353, 0.8535, 0.2322], ["Se", "8i", 0.1555, 0.6524, 0.3329], ["Se", "8i", 0.1992, 0.3249, 0.1666], ["Se", "8i", 0.2083, 0.5175, 0.2692]]}}, "values": {"volume_Å3_per_atom": 28.98, "density_g_per_cm3": 4.29, "formation_energy_eV_per_atom": -0.443, "cohesive_energy_eV_per_atom": 3.01, "band_gap_eV": 1.0, "least_direct_gap_eV": 1.0, "magnetic_order": "none"}, "measured": ["The calculation began from the structure of COD 8107492 (Kim, Zeitschrift für Kristallographie - New Crystal Structures, 2023, doi:10.1515/ncrs-2023-0081)."], "notes_on_the_results": {"notes": ["Relaxed K₂PdSe₁₀: space group Pbam, 52 atoms in the primitive cell, 28.98 Å³ per atom, 4.29 g/cm³", "Neighbours: K1 and K2 have 10 Se at 3.32 to 3.84 Å [2 more Se at 4.38 to 4.47 Å]. Pd has 4 Se (2 at 2.44 and 2 at 2.45 Å) [PdSe₄ square]. Se1, Se2, Se4 and Se5 have 2 Se at 2.36 to 2.37 Å (102 to 107° apart) and 2 K at 3.49 to 3.84 Å. Se3 and Se6 have 1 Se at 2.37 Å, 1 Pd at 2.44 to 2.45 Å (Se–Se–Pd 109 to 110°) and 2 K at 3.32 to 3.53 Å. The shortest K–Pd distance is 3.89 Å.", "DFT ends in this structure both from the starting structure and from a learned potential's guess.", "Formation energy: −0.443 eV per atom, from bcc K (space group Im-3m), fcc Pd (space group Fm-3m, ferromagnetic in r²SCAN+rVV10, unlike the real metal; the moments lower it by about 10 meV per atom) and trigonal Se (space group P3_121).", "Magnetism: no moments survive from a start with parallel spins.", "Band gap (r²SCAN+rVV10): 1.00 eV, direct, at Γ."]}, "run_times": {"this_calculation": ["The learned potential PET-MAD, first guess at the structure, which DFT may not use (52 atoms): 24 s on 4 vCPUs (AMD EPYC).", "r²SCAN+rVV10 single point, 3 runs (52 atoms): from 36 s (36 k-points) to 60 s (8 k-points, spin-polarised) on 16 vCPUs, summing to 2.6 min.", "r²SCAN+rVV10 relaxation, 2 runs (52 atoms, 8 k-points): 33 s (5 steps) and 67 s (7 steps) on 16 vCPUs (AMD EPYC).", "r²SCAN+rVV10 single point with band energies, 2 runs (52 atoms, 8 k-points): 19 s (bands at 4 k-points) and 57 s (bands at 33 k-points) on 16 vCPUs (AMD EPYC).", "Together these used 90 vCPU-minutes."]}}